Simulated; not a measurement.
{"property": "capture of carriers at a defect's level", "host": "β-Si₃N₄", "formula": "Si3N4", "space_group": "P6_3/m", "defect": "Mg on a site of Si", "symbol": "Mg_Si", "level": "(0/-1)", "series": ["Capture at the levels of Mg_Si in β-Si₃N₄", "Capture at the (0/-1) level of Mg_Si in β-Si₃N₄, alone and with a neighbouring defect", "Capture at the (0/-1) level of defects on a site of Si in β-Si₃N₄", "Capture at the (0/-1) level of Mg on a cation's site, in several hosts"], "method": "Every value is calculated by DFT, and not measured, in our plane-wave PAW DFT code. Each is under its method's name: the screened hybrid HSE06; DD-r²SCAN, which is r²SCAN with a share of 1/ε∞ = 0.248 of unscreened exact exchange; the middle-range hybrid HISS; or plain r²SCAN, whose gap is too narrow. The cell has 168 sites, on r²SCAN's lattice, with one mean-value k-point and smooth cutoffs centred on 480 eV (HSE06 and HISS) and 510 eV (DD-r²SCAN and r²SCAN). Each charge's start came from a search of many sites, shapes and spins in r²SCAN and HSE06, on an earlier build. HSE06 relaxed those starts. To find two states that a downhill path joins, one charge's structure is then given the other charge and relaxed. Each method relaxed both states at those spins, and followed each along the line through the minima, with closed shells kept unpolarised. Lower electronic states were searched for at both minima's structures, and not at the other points. The points take a looser SCF tolerance than the default, which moved a test's energy by under 0.2 meV. Where the carrier leaves its orbital on the defect, the difference of the two curves is extended as a straight line. Levels have Kumagai and Oba's correction (Phys. Rev. B 89, 195205), and count from that method's own band edges. The ions beyond the cell are added, as a second vibration that a point charge displaces, to the relaxation energies, Huang–Rhys factors, light, barriers and cross-sections. Cross-sections follow Alkauskas, Yan and Van de Walle (Phys. Rev. B 90, 075202), on each method's anharmonic curves. All take HSE06's electron–phonon coupling with the bands within 26 meV of the edge, uncorrected for the cell's charge, and a point charge's Sommerfeld factor at HSE06's harmonic mean mass. That analysis is by our own code. There is no spin–orbit coupling, dispersion term, vibrational entropy or narrowing of the gap by vibrations.", "lab_check": {"result": "This kind missed most of the marks that were set before it was compared with measurements. Only its levels passed. The figures are HSE06's, mostly for Si, Ge and GaN, and no gate oxide or silicon nitride was checked.", "levels": "Passed in HSE06 and DD-r²SCAN, and missed in the other two. 55 of 57 were found, and missed by 0.13 eV on average (10% of the gap), and by up to 0.67. DD-r²SCAN's missed by 0.13, HISS's by 0.18 and r²SCAN's by 0.28. Differences within a host missed by 0.14 eV, which is 90% of their mean size, though those over 0.2 eV had the right sign in 93% of pairs. The only three in oxides (Ga₂O₃ and ZnO) were all about 0.4 eV too shallow (34 to 71% of their depth). HSE06's gaps of GaN and AlN are 8% too narrow, and the other hybrids' 5 to 16% too wide. Oxides' gaps may be further off.", "relaxation_energies": "Missed. 20 were too large by 0.17 eV on average (53% of the measured mean), as an offset and not a factor, and the other hybrids' were larger still. In GaN about 0.07 eV of that comes from how the measured ones are defined. Changes within a host were good to 28%, and those over 0.1 eV had the right sign in 96% of pairs. Ten phonon energies were 37% too low, largely as they leave out the ions beyond the cell.", "light": "Missed. All 16 energies were too low, by 0.45 eV on average (17%; DD-r²SCAN's missed by 12% and HISS's by 11%) and by up to 1.3 in ZnO, though changes over 0.2 eV within a host all had the right sign. Ten widths in GaN were within 11% on average, but their order was unreliable.", "cross_sections": "Missed badly. 30 of 44 got a value. The 16 that release under three times their relaxation energy were off by a median factor of 10, and by up to 10⁵. The other 14 were off by a median factor of about 6,000, and by up to 10¹⁰ or more, nearly all too low, as were all 7 at attractive centres.", "barriers": "Missed. The cross-sections' own had a value for only 11, which missed by 0.02 eV on average, or as much as their size. Of the 16 classical barriers on the curves, 8 were under 0.1 eV, and the rest were 0.12 to 2.3 eV. So a high barrier or a small cross-section here doesn't show that the real capture is slow."}, "known_error": "A random sample, of 69 levels of 25 defects, was repeated in HSE06 in a cell about twice as large, at one k-point. In gaps over 2 eV the levels moved by 0.3% of the gap on average, the relaxation energies by 1.5% of their mean and the barriers by 5% of theirs. In narrower gaps those were 1.3%, 7% and 27%, the last mostly in a few cases. Cross-sections typically moved under twofold, but at worst by over 10⁵ (in Ge). By the later, fuller set of those repeats, about one in nine distances between the minima, and one in seven Huang–Rhys factors, moved by 10% or more. Searching 26 crossings in all coordinates changed their barriers by about 20% of their mean, and lowered 5 by over 0.1 eV. In a small cell, VASP's HSE06 repeated 172 sums of the two relaxation energies to 0.3% of their mean in the wider gaps, and to 0.5% in the narrower. In one more it ended in another electronic state, and was 55% higher. A barrier that rests on an extended curve is rough. Searching 61 defects again, with three times the random moves, found a lower state at 7 of their 183 stable charges (4%).", "definitions": "Q is the mass-weighted distance along the straight line from the higher charge's minimum (x = 0) to the lower's (x = 1). A charge's relaxation energy is its energy at the other's structure above its own minimum. Its phonon energy is from the cell's curvature along Q about that minimum, and its Huang–Rhys factor counts the phonons in its relaxation. A barrier on the curves is the least classical energy at which the two states meet, with the carrier at its band's edge. Tunnelling or a crossing off the line can make a real activation energy far lower, and a repulsive centre's field adds to it. Marcus's is (released − λ)²/4λ, for the mean relaxation energy λ, where the two are within twofold. A capture is inverted if it releases more than the final charge's relaxation energy. Light's energies are vertical ones, between the level and that band's edge. They're given where they lie in the gap and both charges keep the carrier on the defect, and don't show that it glows. A width is at half height, for a Gaussian. It takes one vibration along the line for all those in the cell, and so is narrower than they would give wherever soft and stiff ones both take part. A cross-section is for direct capture by many phonons alone, into one final structure, and is the coefficient over √(3kT/m), with the density-of-states mass. It leaves out capture through excited or hydrogen-like states, other vibrations, Auger capture and light, so a real one can be far larger. The carrier is taken to be in its band, though many oxides trap holes by themselves. A host's atom between the sites, with an empty site beside it, has sometimes just swung aside by about 1 Å, with its bonds whole. A small v is a vacancy.", "notes_with_values_in_HSE06_unless_they_name_another_method": ["Some of these results are doubtful; see the notes after them."], "band_gap_eV": {"HSE06": 5.77, "DD-r²SCAN": 6.95, "HISS": 6.62, "r²SCAN": 4.99}, "level_above_valence_band_eV": {"HSE06": 0.53, "DD-r²SCAN": 1.1, "HISS": 0.98, "r²SCAN": 0.27}, "distance_between_the_minima_u½Å": {"HSE06": 1.05, "DD-r²SCAN": 1.12, "HISS": 1.14, "r²SCAN": 0.34}, "longest_move_of_an_atom_Å": {"HSE06": 0.09, "DD-r²SCAN": 0.1, "HISS": 0.1, "r²SCAN": 0.03}, "part_of_each_relaxation_energy_from_ions_beyond_the_cell_eV": 0.21, "states": [{"charge": 0, "net_spin_μB": 2, "structure_in_HSE06": "One Mg lies on a 4-fold site of Si, with 4 N at 1.91 to 2.02 Å.", "relaxation_is_a_rough_one_from_an_extended_curve_in": "HSE06, DD-r²SCAN and HISS", "relaxation_energy_eV": {"HSE06": 0.55, "DD-r²SCAN": 0.73, "HISS": 0.88, "r²SCAN": 0.25}, "phonon_energy_meV": {"HSE06": 54, "DD-r²SCAN": 64, "HISS": 67, "r²SCAN": 54}, "Huang_Rhys_factor": {"HSE06": 8.0, "DD-r²SCAN": 9.9, "HISS": 12.0, "r²SCAN": 2.3}}, {"charge": -1, "net_spin_μB": 1, "structure_in_HSE06": "One Mg lies on a 4-fold site of Si, with 4 N at 1.93 to 2.01 Å.", "relaxation_energy_eV": {"HSE06": 0.8, "DD-r²SCAN": 0.95, "HISS": 1.01, "r²SCAN": 0.27}, "phonon_energy_meV": {"HSE06": 69, "DD-r²SCAN": 73, "HISS": 75, "r²SCAN": 67}, "Huang_Rhys_factor": {"HSE06": 10.0, "DD-r²SCAN": 12.0, "HISS": 12.0, "r²SCAN": 2.5}}], "electron_capture": {"reaction": "Mg_Si(0) + e⁻ → Mg_Si(-1)", "centre": "neutral", "energy_released_eV": {"HSE06": 5.23, "DD-r²SCAN": 5.86, "HISS": 5.64, "r²SCAN": 4.72}, "barrier_rests_on_an_extended_curve_in": "HSE06, DD-r²SCAN, HISS and r²SCAN", "barrier_on_the_curves_eV": {"HSE06": "over 2.5", "DD-r²SCAN": "over 2.5", "HISS": "over 2.5", "r²SCAN": "over 2.5"}, "Marcus's_barrier_eV": {"HSE06": "over 2.5", "DD-r²SCAN": "over 2.5", "HISS": "over 2.5", "r²SCAN": "over 2.5"}, "emitted_light_eV": {"HSE06": 4.43, "DD-r²SCAN": 4.9, "HISS": 4.63, "r²SCAN": 4.45}, "its_width_at_0_K_eV": {"HSE06": 0.64, "DD-r²SCAN": 0.67, "HISS": 0.69, "r²SCAN": 0.42}, "absorbed_light_that_frees_the_carrier_eV": {"r²SCAN": 4.97}, "doubts_on_the_cross_section": "In HSE06 the capture releases over three times its relaxation energy, where one vibration gives far too little, and other routes usually take over.", "direct_multiphonon_cross_section_at_300_K_cm²": {"HSE06": "under 1e-24", "DD-r²SCAN": "under 1e-24", "HISS": "under 1e-24", "r²SCAN": "under 1e-24"}, "in_HSE06": {"coupling_eV_per_u½Å": 0.0043, "coupling_taken_at": "Mg_Si(0)", "Sommerfeld_factor_at_300_K": 1.0}}, "hole_capture": {"reaction": "Mg_Si(-1) + h⁺ → Mg_Si(0)", "centre": "attractive", "energy_released_eV": {"HSE06": 0.53, "DD-r²SCAN": 1.1, "HISS": 0.98, "r²SCAN": 0.27}, "barrier_rests_on_an_extended_curve_in": "HSE06, DD-r²SCAN, HISS and r²SCAN", "barrier_on_the_curves_eV": {"HSE06": 0.0, "DD-r²SCAN": 0.06, "HISS": 0.0, "r²SCAN": 0.0}, "Marcus's_barrier_eV": {"HSE06": 0.01, "DD-r²SCAN": 0.02, "HISS": 0.0, "r²SCAN": 0.0}, "absorbed_light_that_frees_the_carrier_eV": {"HSE06": 1.34, "DD-r²SCAN": 2.05, "HISS": 1.99, "r²SCAN": 0.54}, "doubts_on_the_cross_section": "A value over 4.2e-14 cm² passes what s-wave scattering allows at 300 K, so it only shows that the capture is very fast.", "direct_multiphonon_cross_section_at_300_K_cm²": {"HSE06": 4.3e-12, "DD-r²SCAN": 1.8e-12, "HISS": 4e-12, "r²SCAN": 7e-13}, "its_range_among_the_hybrids_in_decades": 0.4, "in_HSE06": {"coupling_eV_per_u½Å": 0.27, "coupling_taken_at": "Mg_Si(0)", "Sommerfeld_factor_at_300_K": 21.0, "coefficient_at_300_K_cm³_per_s": 4.9e-05, "cross_section_cm²": {"150 K": 8.7e-12, "450 K": 2.7e-12}, "its_activation_energy_near_300_K_eV": -0.03}}, "agreement_between_methods": {"the_level_lies": {"in the gap's lower half": "HSE06, DD-r²SCAN, HISS and r²SCAN"}, "the_lower_barrier_on_the_curves_is": {"the hole's": "HSE06, DD-r²SCAN, HISS and r²SCAN"}, "the_electron's_capture_is": {"inverted": "HSE06, DD-r²SCAN, HISS and r²SCAN"}, "the_hole's_capture_is": {"not inverted": "HSE06", "inverted": "DD-r²SCAN, HISS and r²SCAN"}, "range_of_λ_among_the_hybrids_as_percent_of_its_mean": 33}, "atoms_in_HSE06": {"orbital_that_takes_the_carrier": "By Löwdin's projections at x = 0.5 and one k-point, which can make like atoms differ, it has 46% on N4 (mostly p), 5% on N1 (mostly p) and 5% on N2 (mostly p), and 12% on the half of the atoms that is furthest from the defect.", "bonds_and_near_distances_that_change_most_Å_from_0_to_-1": ["N4–Mg1 2.019 → 1.928", "N4–Si2 1.732 → 1.656", "Si1–N4 1.732 → 1.656", "N3–Mg1 1.976 → 2.014", "N5–Si1 1.730 → 1.760", "Si2–N6 1.730 → 1.760"], "columns": "atom | place at x = 0, in Å from the defect's middle | move to x = 1, in Å | moments at x = 0 and 1, in μB | Bader charges likewise", "nearest_atoms": ["Mg1 | 0.00 0.00 0.00 | 0.04 0.08 0.00 | 0.03 0.01 | 1.70 1.70", "N1 | 0.89 -0.39 1.65 | -0.02 -0.07 0.01 | 0.03 0.00 | -2.37 -2.38", "N2 | 0.89 -0.40 -1.65 | -0.02 -0.07 -0.01 | 0.03 0.00 | -2.37 -2.38", "N3 | -1.87 -0.65 0.00 | 0.03 0.01 0.00 | 0.62 0.63 | -1.80 -1.79", "N4 | -0.28 2.00 0.00 | 0.01 -0.02 0.00 | 0.62 0.00 | -1.81 -2.38", "Si1 | -0.28 2.84 1.51 | 0.00 -0.04 -0.08 | 0.04 0.00 | 3.19 3.19", "Si2 | -0.28 2.84 -1.51 | 0.00 -0.04 0.08 | 0.04 0.00 | 3.19 3.19", "N5 | -0.26 1.84 2.93 | 0.01 0.00 -0.02 | 0.00 0.00 | -2.39 -2.39", "N6 | -0.26 1.84 -2.93 | 0.01 0.00 0.02 | 0.00 0.00 | -2.39 -2.39"]}, "curves_in_HSE06": {"columns": "x | Q in u½Å | the cell's energy in eV above its own minimum, of Mg_Si(0) | of Mg_Si(-1). Brackets mark a point that the curve leaves out, as one charge's electrons are changing their state there or before it, and a dash one that wasn't obtained.", "points": ["-2.45 | -2.57 | 2.589 | –", "-1.79 | -1.88 | 1.393 | –", "-1.18 | -1.24 | 0.604 | –", "-0.65 | -0.68 | 0.180 | (1.273)", "0.00 | 0.00 | 0.000 | 0.596", "0.25 | 0.26 | 0.022 | 0.340", "0.50 | 0.52 | 0.075 | 0.154", "0.75 | 0.79 | (0.137) | 0.039", "1.00 | 1.05 | (0.201) | 0.000", "1.48 | 1.55 | (0.420) | 0.148", "1.95 | 2.05 | (0.902) | 0.612", "2.42 | 2.54 | (1.704) | 1.413", "2.91 | 3.05 | (2.901) | 2.615"]}, "host_crystal": {"primitive_cell_Å": ["0.0000 0.0000 -2.9061", "3.8027 -6.5865 0.0000", "-7.6055 0.0000 0.0000"], "supercell_matrix": [[0, 2, 1], [0, 1, -1], [-4, -1, 0]], "nearest_image_Å": 13.2, "means_over_directions_in_r²SCAN": {"optical_permittivity": 4.02, "static_permittivity": 7.75, "mean_longitudinal_optical_phonon_meV": 130}, "masses_of_one_band_and_valley_in_HSE06": {"electron": {"density_of_states": 0.71, "harmonic_mean": 0.47}, "hole": {"density_of_states": 1.0, "harmonic_mean": 0.96}}}, "notes_on_the_results": {"notes_with_values_in_HSE06_unless_they_name_another_method": ["In r²SCAN the carrier's orbital reaches across much of the cell, so its values may depend on the cell's size."]}, "run_times": ["HSE06 relaxation and search for lower electronic states in our DFT code, 3 runs (168 atoms): 19 to 25 s each on one H200.", "HSE06 in our DFT code: both charges' relaxations, the points of both curves, and the searches for lower electronic states (168 atoms): 153 s on one H200.", "HSE06 relaxation of the perfect supercell, and band edges in the primitive cell, in our DFT code (168 atoms): 27 s on one H200.", "HSE06 electron–phonon couplings with the band edges in our DFT code (168 atoms): 114 s on one H200.", "DD-r²SCAN in our DFT code: both charges' relaxations, the points of both curves, and the searches for lower electronic states (168 atoms): 168 s on one H200.", "DD-r²SCAN relaxation of the perfect supercell, and band edges in the primitive cell, in our DFT code (168 atoms): 17 s on one H200.", "HISS in our DFT code: both charges' relaxations, the points of both curves, and the searches for lower electronic states (168 atoms): 182 s on one H200.", "HISS relaxation of the perfect supercell, and band edges in the primitive cell, in our DFT code (168 atoms): 37 s on one H200.", "r²SCAN in our DFT code: both charges' relaxations, the points of both curves, and the searches for lower electronic states (168 atoms): 333 s on 32 vCPUs (AMD EPYC).", "r²SCAN relaxation of the perfect supercell, and band edges in the primitive cell, in our DFT code (168 atoms): 12 s on 32 vCPUs (AMD EPYC)."]}